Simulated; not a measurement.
{"formula": "CsNaCeBr6", "space_group": "P-31c", "property": "relaxed structure and formation energy", "method": {"name": "r²SCAN+rVV10", "program": "dft", "known_error": "On compounds with a large volume per atom in our tests, it missed measured formation enthalpies by 0.06 eV per atom and volumes by 1.7% on average. Its competing phases and elements may have used any of our builds. Put on one zero, their energies agreed within 0.13 meV per atom in nine of ten, but about one magnetic run in fifty ended in another state."}, "notes": ["The hull is built from a list of measured and predicted phases of these elements, in the same method. Most of those were relaxed by a learned potential and then loosely by DFT, which in a few left the potential's cell as it was.", "The formation energy is relative to bcc Cs, bcc Na, fcc Ce and solid Br₂.", "Our list of phases has no other structure of this formula, so none was compared.", "r²SCAN leaves the 4f electron of trivalent Ce at the Fermi level, which can make an insulator a metal. A partly filled 4f shell has several states in r²SCAN, and a calculation can end in one that is up to 0.1 eV per atom above the lowest.", "The gap of a halide in r²SCAN+rVV10 is typically 25 to 35% too narrow, by our tests."], "caution": "Some of these results are doubtful; see the notes after them.", "values": {"formation_energy_eV_per_atom": -1.831, "energy_above_hull_meV_per_atom": 52, "cohesive_energy_eV_per_atom": 3.51, "band_gap_eV": 1.54, "gap_is_direct": true, "least_direct_gap_eV": 1.54, "density_g_per_cm3": 3.5, "volume_Å3_per_atom": 40.93, "magnetic_order": "none", "dimensions_of_bonding": 3, "is_polar": false, "nearest_neighbours_Å": {"Ce–Br": 2.79, "Na–Br": 2.92, "Cs–Br": 3.56}, "neighbours": {"Cs": "6 Br at 3.56 Å [CsBr₆ octahedron, angles 85 to 95°]", "Na": "6 Br at 2.92 Å [NaBr₆ octahedron, angles 80 to 97°]", "Ce": "6 Br at 2.79 Å [CeBr₆ octahedron, angles 85 to 98°]", "Br": "1 Ce at 2.79 Å, 1 Na at 2.92 Å and 1 Cs at 3.56 Å"}, "lowest_mixture_of_other_formulas": [{"formula": "Cs2CeBr6", "space_group": "Fm-3m", "share_of_atoms": 0.5, "formation_energy_eV_per_atom": -1.992, "structure_is_by_analogy": true}, {"formula": "CeBr4", "space_group": "I4_1/a", "share_of_atoms": 0.278, "formation_energy_eV_per_atom": -1.754, "structure_is_by_analogy": true}, {"formula": "NaBr", "space_group": "Fm-3m", "share_of_atoms": 0.222, "formation_energy_eV_per_atom": -1.8, "structure_is_from": "the Materials Project"}], "energy_above_that_mixture_meV_per_atom": 52}, "structure": {"cell": {"a": 7.426, "c": 15.427}, "sites": [["Cs", "2b", 0, 0, 0], ["Na", "2c", "1/3", "2/3", 0.25], ["Ce", "2d", "2/3", "1/3", 0.25], ["Br", "12i", 0.014, 0.3808, 0.6439]], "relaxed_in": "r²SCAN+rVV10", "before_relaxation": {"source": "a calculated one from the Alexandria database", "space_group": "P-31c", "cell": {"a": 7.61, "c": 15.967}, "sites": [["Cs", "2b", 0, 0, 0], ["Na", "2c", "1/3", "2/3", 0.25], ["Ce", "2d", "2/3", "1/3", 0.25], ["Br", "12i", 0.0204, 0.3816, 0.6477]]}}, "notes_on_the_results": {"notes": ["DFT reaches this structure both by itself and after a learned potential has taken the relaxation's first steps. No distortion of lower symmetry was looked for, except any that an order of spins or orbitals brings, so the crystal may be unstable against one.", "Through its 6 Br, Na shares edges with 3 Ce. Through its 6 Br, Ce shares edges with 3 Na. That count leaves out Cs.", "No moments survive from a start with parallel spins.", "The band gap is direct, at a point near k = (0.19, 0.16, 0.4). The conduction bands are as low at Γ, to within 0.01 eV. Here k is in the reciprocal axes of the conventional cell.", "Its Ce comes out tetravalent, with no moment, which is doubtful in a compound without N, O, F or Cl: in our tests Ce was trivalent in all 30 such compounds that had a gap and a measured structure, though most of their formulas ask for that. So the real crystal, if it exists, may have moments on Ce, and then a narrower gap or none, whatever the method's usual error."]}, "run_times": {"relaxation_and_ground_state": ["The learned potential PET-MAD, first guess at the structure, which DFT may not use (18 atoms): 17 s on 4 vCPUs (AMD EPYC).", "r²SCAN+rVV10 single point, 2 runs (18 atoms, spin-polarised): 24 s (18 k-points) and 30 s (12 k-points) on 4 vCPUs (Intel Xeon).", "r²SCAN+rVV10 relaxation, 3 runs (18 atoms): from 11 s (12 k-points, 4 steps) to 33 s (18 k-points, 10 steps) on 16 vCPUs, summing to 61 s.", "r²SCAN+rVV10 single point with band energies, 3 runs (18 atoms, 18 k-points): from 13 s (bands at 30 k-points) to 54 s (bands at 38 k-points) on 16 vCPUs (Intel Xeon), summing to 83 s.", "Together these used 43 vCPU-minutes."]}}